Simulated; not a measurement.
{"formula": "Cs4RbCd3F12", "space_group": "Im-3m", "property": "band gap", "method": {"name": "HSE06, without phonons or spin–orbit coupling", "program": "dft", "known_error": "In our tests HSE06 and r²SCAN disagreed on which magnets are half-metals, as on Co₂MnSi and Co₂FeSi, and we have no test of one spin's gap against measurement."}, "notes": ["HSE06 exaggerates a metal's splitting of the spins, and can make a half-metal of one that really has no such gap, or no moments.", "The calculation keeps the crystal's symmetry, so it could miss a gap that needs orbitals or charges to order, or atoms to pair.", "The remaining notes are on the crystal's structure and ground state.", "Without a U, r²SCAN can turn an insulating oxide or halide with moments into a metal.", "r²SCAN can give a metal moments that are too large, or that the real one lacks, and can choose the wrong order."], "caution": "The crystal's structure or ground state is in some doubt; see the notes after the results.", "values": {"band_gap_eV": 0.0, "gap_of_one_spin_eV": 6.56}, "structure": {"cell": {"a": 9.209}, "sites": [["Cs", "8c", 0.25, 0.25, 0.25], ["Rb", "2a", 0, 0, 0], ["Cd", "6b", 0, 0.5, 0.5], ["F", "12d", 0.25, 0, 0.5], ["F", "12e", 0.2762, 0, 0]], "relaxed_in": "r²SCAN", "starting_structure": "a calculated one from the Alexandria database"}, "ground_state": {"method": "r²SCAN", "program": "dft", "energy_above_hull_meV_per_atom": 19, "band_gap_eV": 0.0, "magnetic_order": "ferromagnetic", "kind_of_order_is_decided_in_this_method": false}, "notes_on_the_results": {"notes": ["It is a half-metal in HSE06: the majority spin has a gap of 6.56 eV, with the Fermi level about 0.6 eV above the gap's lower edge.", "In r²SCAN it is a half-metal too.", "The remaining notes are on the crystal's structure and ground state.", "The ground state's Fermi level lies about 0.2 eV below a gap of about 4.9 eV, with 1 hole between them for every 20 atoms. A functional without exact exchange, or a high symmetry, can spread out a carrier that the real crystal traps."]}, "run_times": {"this_property": ["HSE06 single point with band energies (20 atoms, 32 k-points, bands at 3 k-points, spin-polarised): 2.5 min on 16 vCPUs (Intel Xeon)."]}}